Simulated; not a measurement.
{"formula": "Ca5Ta4O15", "space_group": "P-3c1", "property": "orbital make-up of the electronic states", "method": {"name": "r²SCAN, with Löwdin's projections of the states", "program": "our DFT code", "known_error": "In our tests on 61 crystals, our DFT code and VASP agreed within 0.05 eV on a centre and 1 point on a share nine times in ten, but another choice of orbitals often changes a share by 10 to 60% of itself, and typically moves a centre by 0.1 eV, or by 0.3 for an early metal's d and 0.7 for a metal's p."}, "notes": ["Our DFT code projects the states on free atoms' orbitals, made orthogonal by Löwdin's method, and our own script averages over energy, so counts and shares are approximate.", "A shell's centre is the mean energy of the middle 80% of its filled states, over all its element's atoms, and its marks are the means around their 10% and 90% points. Its count includes its share of the bonds, so a formally empty shell has one too.", "What a shell has below the lowest energy that is counted, as in the 2s bands of N, O and F, is left out, so its count can be short.", "Energies are from the valence-band top, and states are counted down to −12 eV. A shell may have gaps between its marks, so its centre is a mean and needn't be a level. Weight in a distant band can pull a mark far out, and the centre too.", "The shares of the highest filled and the lowest empty state are means over any states that are degenerate with them. Those within 0.3 eV can differ, since a flatter band nearby can outweigh that state.", "The rest of the states lies in shells that aren't named, such as most elements' outer s, or in no orbital, as between the atoms. Most metals' empty p shells aren't projected on, so their neighbours' counts and shares take in part of that weight.", "The empty d shell of Ca is projected on for the shares, and not for the counts.", "The d shell of Ca is wide enough to take in part of the neighbours' states, so its weight in the filled states can be too high.", "These states are calculated without spin–orbit coupling, which would split Ta 5d.", "The remaining notes are on the crystal's structure and ground state.", "In a wide-gap oxide of Ti, V, Nb, Ta, Mo or W, the gap in r²SCAN is typically 0 to 15% below the measured edge of absorption, by our tests.", "With spin–orbit coupling a gap in r²SCAN is usually too narrow, so it needn't be nearer the real one than the gap without."], "caution": "The crystal's structure or ground state is in some doubt; see the notes after the results.", "structure": {"cell": {"a": 5.484, "c": 23.238}, "sites": [["Ca", "2b", 0, 0, 0], ["Ca", "4d", "1/3", "2/3", 0.1169], ["Ca", "4d", "1/3", "2/3", 0.2685], ["Ta", "4c", 0, 0, 0.1569], ["Ta", "4d", "1/3", "2/3", 0.4475], ["O", "6e", 0.5, 0, 0], ["O", "12g", 0.0734, 0.338, 0.1928], ["O", "12g", 0.0976, 0.3223, 0.9044]], "relaxed_in": "r²SCAN", "starting_structure": "a calculated one from the Materials Project"}, "values": {"filled_shells": {"Ta 5d": {"electrons_per_atom": 2.4, "centre_eV": -3.71, "lower_mark_eV": -5.1, "upper_mark_eV": -1.9}, "O 2p": {"electrons_per_atom": 5.1, "centre_eV": -2.22, "lower_mark_eV": -4.5, "upper_mark_eV": -0.6}}, "shares_within_0.3_eV_of_the_valence_band_top_percent": {"O 2p": 97, "Ca 3d": 2, "the rest": 1}, "shares_within_0.3_eV_of_the_conduction_band_bottom_percent": {"Ta 5d": 77, "O 2p": 15, "Ca 3d": 4, "the rest": 3}, "shares_of_the_highest_filled_state_percent": {"O 2p": 98, "Ca 3d": 1, "the rest": 1}, "shares_of_the_lowest_empty_state_percent": {"Ta 5d": 80, "O 2p": 11, "Ca 3d": 4, "the rest": 5}}, "ground_state": {"method": "r²SCAN", "program": "our DFT code", "energy_above_hull_meV_per_atom": 59, "magnetic_order": "none"}, "notes_on_the_results": {"notes": ["The remaining notes are on the crystal's structure and ground state.", "Another structure of this formula, one built by analogy with a form of Sr₅Ta₄O₁₅, in space group P-3c1 too but with its atoms arranged differently, lies 57 meV per atom below the crystal.", "The ground state's band edges weren't searched for again with spin–orbit coupling, so its gap with that may be too wide."]}, "run_times": {"this_property": ["Our DFT code, r²SCAN single point with density of states, 2 runs (48 atoms, 108 k-points, 432-point k-mesh for the density of states): 79 to 81 s each on 16 vCPUs (AMD EPYC).", "Of these, the runs added for the analysis of the shells (methods run: r²SCAN) used 22 vCPU-minutes.", "Of these, the runs added for the analysis of the band edges (methods run: r²SCAN) used 21 vCPU-minutes.", "A calculation may also rest on runs that weren't added for it."]}}